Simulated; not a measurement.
{"formula": "CuHg2AlTe4", "space_group": "Pmn2_1", "property": "relaxed structure and formation energy", "method": {"name": "r²SCAN+rVV10", "program": "dft", "known_error": "On compounds with a large volume per atom in our tests, it missed measured formation enthalpies by 0.06 eV per atom and volumes by 1.7% on average. Its competing phases and elements may have used one too. Put on one zero, their energies agreed within 0.13 meV per atom in nine of ten, but about one magnetic run in fifty ended in another state."}, "notes": ["A learned potential took the relaxation's first steps, and DFT finished it. No distortion of lower symmetry was looked for, except any that an order of spins or orbitals brings, so the crystal may be unstable against one.", "The values with spin–orbit coupling rest on a further run, with no atom moved. All the others leave it out.", "The hull is built from a list of measured and predicted phases of these elements, in the same method. Most of those were relaxed by a learned potential and then loosely by DFT, which in a few left the potential's cell as it was.", "In our tests the cohesive energies of 22 transition metals missed by 0.4 eV per atom on average, and a compound carries its elements' errors in proportion.", "A label such as Te1 counts that element's sites, in the structure's order.", "Our list of phases has no other structure of this formula, so none was compared.", "Its two gaps alone don't show whether spin–orbit coupling has inverted the bands.", "r²SCAN+rVV10 puts Cu's and Ag's filled d levels too high, so such a compound's gap is typically 0.6 to 1.1 eV too narrow, and can close.", "With spin–orbit coupling a gap in r²SCAN+rVV10 is usually too narrow, unless the bands are inverted, so it needn't be nearer the real one than the gap without."], "caution": "Some of these results are doubtful; see the notes after them.", "values": {"formation_energy_eV_per_atom": -0.272, "energy_above_hull_meV_per_atom": 7, "cohesive_energy_eV_per_atom": 2.69, "band_gap_eV": 0.52, "gap_is_direct": true, "least_direct_gap_eV": 0.52, "density_g_per_cm3": 6.8, "volume_Å3_per_atom": 30.61, "magnetic_order": "none", "formation_energy_with_spin_orbit_eV_per_atom": -0.275, "band_gap_with_spin_orbit_eV": 0.33, "least_direct_gap_with_spin_orbit_eV": 0.33, "dimensions_of_bonding": 3, "is_polar": true, "nearest_neighbours_Å": {"Cu–Te": 2.55, "Al–Te": 2.62, "Hg–Te": 2.82}, "neighbours": {"Cu": "4 Te (1 at 2.55, 1 at 2.57 and 2 at 2.59 Å) [CuTe₄ tetrahedron]", "Hg": "4 Te (3 at 2.82 and 1 at 2.83 Å) [HgTe₄ tetrahedron, angles 102 to 112°]", "Al": "4 Te (1 at 2.62, 1 at 2.63 and 2 at 2.64 Å) [AlTe₄ tetrahedron, angles 106 to 116°]", "Te1": "1 Cu at 2.57 Å, 1 Al at 2.62 Å and 2 Hg at 2.82 Å", "Te2": "1 Cu at 2.55 Å, 1 Al at 2.63 Å and 2 Hg at 2.82 Å", "Te3": "1 Cu at 2.59 Å, 1 Al at 2.64 Å and 2 Hg at 2.82 and 2.83 Å"}, "lowest_mixture_of_other_formulas": [{"formula": "HgTe", "space_group": "F-43m", "share_of_atoms": 0.5, "formation_energy_eV_per_atom": -0.161, "structure_is_from": "the Materials Project"}, {"formula": "CuAlTe2", "space_group": "I-42d", "share_of_atoms": 0.5, "formation_energy_eV_per_atom": -0.398, "structure_is_from": "the Materials Project"}], "energy_above_that_mixture_meV_per_atom": 7}, "structure": {"cell": {"a": 8.758, "b": 7.67, "c": 7.291}, "sites": [["Cu", "2a", 0, 0.1577, 0], ["Hg", "4b", 0.2475, 0.3282, 0.4918], ["Al", "2a", 0, 0.8324, 0.4999], ["Te", "2a", 0, 0.1446, 0.6475], ["Te", "2a", 0, 0.8524, 0.1398], ["Te", "4b", 0.244, 0.3191, 0.1053]], "relaxed_in": "r²SCAN+rVV10", "before_relaxation": {"source": "a calculated one from the Alexandria database", "space_group": "Pmn2_1", "cell": {"a": 8.916, "b": 7.808, "c": 7.405}, "sites": [["Cu", "2a", 0, 0.1561, 0], ["Hg", "4b", 0.2475, 0.3293, 0.4927], ["Al", "2a", 0, 0.8339, 0.4994], ["Te", "2a", 0, 0.1442, 0.6471], ["Te", "2a", 0, 0.8522, 0.1399], ["Te", "4b", 0.2447, 0.3168, 0.1041]]}}, "notes_on_the_results": {"notes": ["With a gap as narrow as this crystal's, r²SCAN+rVV10 can put the wrong valley lowest, as it does in Ge.", "Through its 4 Te, Cu shares corners with 8 Hg and 4 Al. Through its 4 Te, Hg shares corners with 4 Cu, 4 Hg (Hg–Te–Hg 100 to 106°) and 4 Al. Through its 4 Te, Al shares corners with 4 Cu and 8 Hg.", "The formation energy is relative to fcc Cu, solid Hg, fcc Al and trigonal Te.", "No moments survive from a start with parallel spins.", "The band gap is direct, at Γ."]}, "run_times": {"relaxation_and_ground_state": ["The learned potential PET-MAD, first guess at the structure, which DFT may not use (16 atoms): 13 s on 4 vCPUs (AMD EPYC).", "r²SCAN+rVV10 single point, 4 runs (16 atoms): from 18 s (36 k-points) to 1.8 min (128 k-points) on 4 vCPUs, summing to 3.3 min.", "r²SCAN+rVV10 relaxation (16 atoms, 36 k-points, 5 steps): 50 s on 4 vCPUs (AMD EPYC).", "r²SCAN+rVV10 single point with band energies (16 atoms, 48 k-points, bands at 74 k-points): 4 s on one H100 GPU.", "r²SCAN+rVV10 single point with band energies (16 atoms, 48 k-points, bands at 4 k-points): 34 s on 4 vCPUs (Intel Xeon 6975P-C).", "r²SCAN+rVV10+SOC single point with band energies (16 atoms, 36 k-points, bands at 14 k-points): 4 s on one H100 GPU.", "r²SCAN+rVV10+SOC single point with band energies (16 atoms, 36 k-points, with a search for the band edges over many further k-points): 39 s on 16 vCPUs (AMD EPYC).", "Together these used 30 vCPU-minutes and 8 s of an H100."]}}